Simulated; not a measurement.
{"subject": "A step of wet etching: the Si–Si bond of SiH(OH)₂–SiH₃, attacked in water by HF₂⁻, with 3 further water molecules", "context": "The cluster is a free molecule that stands for one site of silicon, with no lattice to hold it. The etchant is met in buffered and dilute HF. Clusters and etchants are crossed systematically, so this needn't be a workable etch, and one step's rate isn't a film's etch rate.", "cluster_smiles": "O[SiH:1](O)[SiH3:2]", "etchant_smiles": "[F-:3].F", "numbered_atoms": "1 is the centre, 2 leaves it, and 3 or an atom like it attacks. Protons on N, O, S and halogens are free to move, so the names are of the starting forms.", "total_charge": -1, "method": {"search": "A learned potential (OrbMol-v2), with a correction for the solvent that we fitted to DFT, searched at random for the complexes, intermediates and saddles, with protons passing directly or by way of the other molecules. It kept only paths on which the named etchant breaks the named bond, though a water may bind the centre too, and which leave the cluster's other bonds whole. So an attack by another of the molecules, on another bond or on a capping group may be faster. Most of that search ran on a quicker network that we taught to copy the potential, which then refined the lowest. All structures are closed shells, so no path by way of radicals, or of the solid's own electrons and holes, was searched.", "structures_and_vibrations": "B3LYP-D4 in PySCF, in a C-PCM continuum of water with SMD's radii (but at least 2 Å for metals), then converged the lowest candidates, followed each saddle downhill to both its ends by relaxations in short steps, and gave the vibrations, by differences of its forces. Its basis is def2-SVP on H to F, and def2-TZVP on heavier atoms without the main groups' f functions, with diffuse functions on N, chalcogens and halogens. Every structure, vibration and energy here is from DFT or beyond. ", "energies": "Final energies are single points by PySCF, in the def2-TZVPD basis with density fitting, in SMD's continuum of water at 25 °C, with SMD18's radii for Br and I and at least 2 Å for each metal. Elements past Kr have def2's scalar-relativistic core potentials, and there is no other relativity, no spin–orbit coupling and no counterpoise correction. The second continuum is C-PCM, with 1.2 times the van der Waals radii (1.32 Å for H, and at least 2.4 Å for metals) and no surface tensions. The values in a vacuum are on the same structures. There most ions with two or more negative charges don't bind their last electrons, which only the basis holds in. CCSD(T) is a composite estimate of its basis limit in a vacuum, with ωB97M-V's solvation energy added: Hartree–Fock in quadruple zeta, MP2's correlation extrapolated from triple and quadruple zeta (both by PySCF), and Psi4's DLPNO-CCSD(T) less its local MP2 in triple zeta, with its normal cut-offs, but for a tight one on pairs and looser ones on triples. The bases are jun-cc-pV(n+d)Z for H, B to F and Al to Cl, cc-pwCVnZ for the d block, and aug-cc-pwCVnZ less its highest diffuse shell for the heavier p block, with core potentials from Cu on. The d block's outer cores and the heavier p block's d shells are correlated, and other cores are frozen. On 14 small reactions of ours, the local approximation was 0.014 eV (0.6% of their mean size) from canonical CCSD(T) on average, and at most 0.04 eV (3%), and bound every complex a little too weakly.", "charges_and_bond_orders": "Charges, Wiberg's bond orders (both in intrinsic atomic orbitals) and frontier levels are ωB97M-V's in SMD. Atoms are numbered by their lines in that point's own structure, and angles are in degrees.", "free_energies": "A free energy adds to each method's energy the zero-point and thermal terms of a rigid rotor and harmonic oscillator, with Grimme's free-rotor entropy for soft modes, at 1 mol/L. Each state is the lowest arrangement that was found for it, with no symmetry number or entropy of conformers, so values are for one bond. Changes of conformer and of hydrogen bonds, the moves of protons away from an intermediate's centre or within the reactants' and products' complexes, and a metal's uptake of water are all taken to be fast.", "barriers_and_rates": "The barrier is the largest rise in free energy along the path, from the separate reactants, their complex, or any intermediate that is reached before that rise's top. B3LYP-D4, with estimated thermal terms, judges which minima off the path are so reached. But where such a minimum seemed deep enough to raise the barrier, and its way in lay within about 30 kJ/mol of that top, ωB97M-V at 25 °C settles it for all methods. Every method's barrier is along the path that is lowest by ωB97M-V, which needn't be its own lowest. Rates are Eyring's, with no tunnelling or recrossing. The continuum is that of pure water at 25 °C at every temperature, which is a rough stand-in for a hot or concentrated bath, and its own entropy is counted in the energy. Bringing molecules together costs a gas's entropy here, so a barrier from the separate reactants probably grows too fast with temperature, by roughly 15 kJ/mol in 100 K, and these rates give no reliable activation energy."}, "known_errors": "These calculations missed their check against measurements, in every method. On 31 measured rates of molecules in water, ωB97M-V's barriers are 13 kJ/mol (17%) off on average, which is over a hundredfold in rate. It orders 49 of 53 clearly different pairs of molecules' rates rightly, but its differences are about as far off as the measured ones are large. Against 19 etch rates of Si, Ge and their compounds, each taken as one site's barrier, it's 27 kJ/mol (30%) off, and orders only 16 of 21 clear pairs rightly, so it doesn't predict selectivities. Its 22 activation energies are 30 kJ/mol (51%) too low on average. No molecule tested an oxidation, fluoride's attack on Si, or any bond of Si or Ge but Si–O, and nothing tested HfO₂, ZrO₂, a low-k film or any III–V compound but AlN. For Si–Si and Si–H bonds, ωB97M-V's barriers are 4 kJ/mol (5%) off on average against five etch rates of silicon, in baths with no oxidant. In our own tests, three new searches in place of the one, with an earlier and less thorough way of following them up, moved 102 barriers by 4 kJ/mol (6%) on average, 13 of them by over 10, and by at most 26. Converging and vibrating the structures again in a triple-zeta basis on every atom moved 21 smaller cases' barriers by 1.2 kJ/mol (1.4%) on average, and by at most 4. The forces leave out the grid's response. Adding it, on a finer grid, moved 34 structures' free energies by 0.3 kJ/mol on average (0.4% of a typical barrier), and by at most 3.", "separate_reactants": {"about": "The zero of every level is the cluster alone at 1 mol/L, and the etchant together with its waters at 1 mol/L, each in the continuum. The etchant's waters are arranged as in a further search, for forms with fewer hydrogen bonds, whose softer vibrations lower the free energy. ", "cluster": {"centre": "Si2", "centre's_charge": 1.24, "centre's_neighbours": [{"atoms": "Si2–Si4", "group": "SiH₃, which leaves", "length_ang": 2.342, "bond_order": 0.96, "charge": 0.35}, {"atoms": "Si2–O1", "group": "OH", "length_ang": 1.658, "bond_order": 0.75, "charge": -0.92, "hydrogen_bonds_accepted": 0, "angle_from_the_leaving_atom": 106}, {"atoms": "Si2–O3", "group": "OH", "length_ang": 1.658, "bond_order": 0.75, "charge": -0.92, "hydrogen_bonds_accepted": 0, "angle_from_the_leaving_atom": 106}, {"atoms": "Si2–H6", "group": "H", "length_ang": 1.486, "bond_order": 0.87, "charge": -0.21, "angle_from_the_leaving_atom": 115}], "highest_filled_eV": -10.141, "lowest_empty_eV": 0.832}, "etchant_with_its_waters": {"molecules": "HF₂⁻ + 3 H₂O", "highest_filled_eV": -11.33, "imaginary_modes_counted_as_real_per_cm": ["52i"]}}, "mechanism": "associative: the centre takes a new group, and the bond breaks afterwards", "lowest_path_found": [{"point": "the reactants' complex", "molecules": "Si₂H₆O₂ + HF₂⁻ + 3 H₂O", "free_energy_at_25_C_kJ_per_mol": {"ωB97M-V": 20.5, "PBE0-D3(BJ)": 13.2, "r²SCAN-D4": 7.8, "LC-ωPBE-D3(BJ)": 23.3, "CCSD(T)": 25.6, "ωB97M-V in C-PCM": 15.2}, "energy_without_thermal_terms_by_ωB97M-V_kJ_per_mol": -52.8, "centre": "Si2", "centre's_charge": 1.24, "centre's_neighbours": [{"atoms": "Si2–Si4", "group": "SiH₃, which leaves", "length_ang": 2.356, "bond_order": 0.92, "charge": 0.28}, {"atoms": "Si2–O1", "group": "OH", "length_ang": 1.647, "bond_order": 0.78, "charge": -0.94, "hydrogen_bonds_accepted": 0, "angle_from_the_leaving_atom": 111}, {"atoms": "Si2–O3", "group": "OH", "length_ang": 1.656, "bond_order": 0.75, "charge": -0.92, "hydrogen_bonds_accepted": 1, "angle_from_the_leaving_atom": 109}, {"atoms": "Si2–H11", "group": "H", "length_ang": 1.483, "bond_order": 0.88, "charge": -0.19, "angle_from_the_leaving_atom": 113}]}, {"point": "saddle 1", "what": "Between the two ends of its descents, Si2–F6 forms.", "unstable_mode_per_cm": "88i", "that_mode_mostly_changes": ["Si2–F6"], "free_energy_at_25_C_kJ_per_mol": {"ωB97M-V": 58.3, "PBE0-D3(BJ)": 57.7, "r²SCAN-D4": 48.9, "LC-ωPBE-D3(BJ)": 63.7, "CCSD(T)": 68.2, "ωB97M-V in C-PCM": 58.0}, "energy_without_thermal_terms_by_ωB97M-V_kJ_per_mol": -15.2, "centre": "Si2", "centre's_charge": 1.23, "centre's_neighbours": [{"atoms": "Si2–Si4", "group": "SiH₃, which leaves", "length_ang": 2.34, "bond_order": 0.93, "charge": 0.33}, {"atoms": "Si2–O1", "group": "OH", "length_ang": 1.682, "bond_order": 0.72, "charge": -0.92, "hydrogen_bonds_accepted": 0, "angle_from_the_leaving_atom": 108}, {"atoms": "Si2–O3", "group": "OH", "length_ang": 1.679, "bond_order": 0.69, "charge": -0.89, "hydrogen_bonds_accepted": 1, "angle_from_the_leaving_atom": 113}, {"atoms": "Si2–F6", "group": "F", "length_ang": 2.556, "bond_order": 0.1, "charge": -0.67, "hydrogen_bonds_accepted": 2, "angle_from_the_leaving_atom": 70}, {"atoms": "Si2–H11", "group": "H", "length_ang": 1.472, "bond_order": 0.89, "charge": -0.19, "angle_from_the_leaving_atom": 118}]}, {"point": "intermediate 1", "what": "an adduct", "molecules": "Si₂H₆O₂F⁻ + HF + 3 H₂O", "free_energy_at_25_C_kJ_per_mol": {"ωB97M-V": 38.2, "PBE0-D3(BJ)": 38.5, "r²SCAN-D4": 32.7, "LC-ωPBE-D3(BJ)": 42.9, "CCSD(T)": 44.3, "ωB97M-V in C-PCM": 30.4}, "energy_without_thermal_terms_by_ωB97M-V_kJ_per_mol": -36.1, "centre": "Si2", "centre's_charge": 1.27, "centre's_neighbours": [{"atoms": "Si2–Si4", "group": "SiH₃, which leaves", "length_ang": 2.359, "bond_order": 0.9, "charge": 0.27}, {"atoms": "Si2–O1", "group": "OH", "length_ang": 1.705, "bond_order": 0.66, "charge": -0.88, "hydrogen_bonds_accepted": 1, "angle_from_the_leaving_atom": 118}, {"atoms": "Si2–O3", "group": "OH", "length_ang": 1.82, "bond_order": 0.49, "charge": -0.82, "hydrogen_bonds_accepted": 2, "angle_from_the_leaving_atom": 95}, {"atoms": "Si2–F5", "group": "F", "length_ang": 1.777, "bond_order": 0.43, "charge": -0.68, "hydrogen_bonds_accepted": 0, "angle_from_the_leaving_atom": 87}, {"atoms": "Si2–H11", "group": "H", "length_ang": 1.486, "bond_order": 0.85, "charge": -0.23, "angle_from_the_leaving_atom": 123}]}, {"point": "saddle 2", "what": "Between the two ends of its descents, Si2–Si4 breaks.", "unstable_mode_per_cm": "119i", "that_mode_mostly_changes": ["Si2–Si4"], "free_energy_at_25_C_kJ_per_mol": {"ωB97M-V": 61.2, "PBE0-D3(BJ)": 64.2, "r²SCAN-D4": 55.4, "LC-ωPBE-D3(BJ)": 87.0, "CCSD(T)": 70.9, "ωB97M-V in C-PCM": 52.8}, "energy_without_thermal_terms_by_ωB97M-V_kJ_per_mol": -9.4, "centre": "Si2", "centre's_charge": 1.64, "centre's_neighbours": [{"atoms": "Si2–Si4", "group": "SiH₃, which leaves", "length_ang": 3.188, "bond_order": 0.24, "charge": -0.27}, {"atoms": "Si2–O1", "group": "OH", "length_ang": 1.659, "bond_order": 0.71, "charge": -0.89, "hydrogen_bonds_accepted": 1, "angle_from_the_leaving_atom": 81}, {"atoms": "Si2–O3", "group": "OH", "length_ang": 1.637, "bond_order": 0.76, "charge": -0.9, "hydrogen_bonds_accepted": 1, "angle_from_the_leaving_atom": 89}, {"atoms": "Si2–F5", "group": "F", "length_ang": 1.641, "bond_order": 0.57, "charge": -0.61, "hydrogen_bonds_accepted": 0, "angle_from_the_leaving_atom": 172}, {"atoms": "Si2–H11", "group": "H", "length_ang": 1.466, "bond_order": 0.84, "charge": -0.2, "angle_from_the_leaving_atom": 72}]}, {"point": "intermediate 2", "what": "an intermediate with the bond broken and a new group on the centre", "molecules": "SiH₃O₂F + SiH₃⁻ + HF + 3 H₂O", "free_energy_at_25_C_kJ_per_mol": {"ωB97M-V": 38.6, "PBE0-D3(BJ)": 36.3, "r²SCAN-D4": 27.5, "LC-ωPBE-D3(BJ)": 62.4, "CCSD(T)": 48.5, "ωB97M-V in C-PCM": 31.4}, "energy_without_thermal_terms_by_ωB97M-V_kJ_per_mol": -30.4, "centre": "Si2", "centre's_charge": 1.72, "centre's_neighbours": [{"atoms": "Si2–Si4", "group": "SiH₃, which leaves", "length_ang": 4.234, "bond_order": 0, "charge": -0.22}, {"atoms": "Si2–O1", "group": "OH", "length_ang": 1.619, "bond_order": 0.82, "charge": -0.94, "hydrogen_bonds_accepted": 0, "angle_from_the_leaving_atom": 90}, {"atoms": "Si2–O3", "group": "OH", "length_ang": 1.627, "bond_order": 0.79, "charge": -0.92, "hydrogen_bonds_accepted": 1, "angle_from_the_leaving_atom": 42}, {"atoms": "Si2–F6", "group": "F", "length_ang": 1.628, "bond_order": 0.6, "charge": -0.6, "hydrogen_bonds_accepted": 0, "angle_from_the_leaving_atom": 86}, {"atoms": "Si2–H11", "group": "H", "length_ang": 1.466, "bond_order": 0.86, "charge": -0.21, "angle_from_the_leaving_atom": 152}]}, {"point": "saddle 3", "what": "Between the two ends of its descents, H10 moves from O1 to Si4.", "unstable_mode_per_cm": "945i", "that_mode_mostly_changes": ["Si4–H10", "O1–H10"], "free_energy_at_25_C_kJ_per_mol": {"ωB97M-V": 43.4, "PBE0-D3(BJ)": 40.7, "r²SCAN-D4": 25.5, "LC-ωPBE-D3(BJ)": 66.3, "CCSD(T)": 53.7, "ωB97M-V in C-PCM": 37.5}, "energy_without_thermal_terms_by_ωB97M-V_kJ_per_mol": -20.7, "centre": "Si2", "centre's_charge": 1.71, "centre's_neighbours": [{"atoms": "Si2–Si4", "group": "SiH₃, which leaves", "length_ang": 4.082, "bond_order": 0, "charge": -0.07}, {"atoms": "Si2–O1", "group": "OH", "length_ang": 1.612, "bond_order": 0.84, "charge": -0.98, "hydrogen_bonds_accepted": 1, "angle_from_the_leaving_atom": 42}, {"atoms": "Si2–O3", "group": "OH", "length_ang": 1.633, "bond_order": 0.79, "charge": -0.94, "hydrogen_bonds_accepted": 0, "angle_from_the_leaving_atom": 89}, {"atoms": "Si2–F5", "group": "F", "length_ang": 1.632, "bond_order": 0.59, "charge": -0.6, "hydrogen_bonds_accepted": 0, "angle_from_the_leaving_atom": 149}, {"atoms": "Si2–H11", "group": "H", "length_ang": 1.471, "bond_order": 0.84, "charge": -0.23, "angle_from_the_leaving_atom": 94}], "other_changing_bonds": [{"atoms": "O1–H10", "length_ang": 1.173, "bond_order": 0.45}, {"atoms": "Si4–H10", "length_ang": 1.913, "bond_order": 0.46}]}, {"point": "the products' complex", "molecules": "SiH₃O₂F + SiH₄ + F⁻ + 3 H₂O", "free_energy_at_25_C_kJ_per_mol": {"ωB97M-V": -104.8, "PBE0-D3(BJ)": -87.2, "r²SCAN-D4": -108.7, "LC-ωPBE-D3(BJ)": -86.8, "CCSD(T)": -96.7, "ωB97M-V in C-PCM": -111.2}, "energy_without_thermal_terms_by_ωB97M-V_kJ_per_mol": -175.4, "centre": "Si2", "centre's_charge": 1.71, "centre's_neighbours": [{"atoms": "Si2–Si4", "group": "SiH₄, which leaves", "length_ang": 4.007, "bond_order": 0, "charge": 0.57}, {"atoms": "Si2–O1", "group": "OH", "length_ang": 1.623, "bond_order": 0.8, "charge": -0.94, "hydrogen_bonds_accepted": 0}, {"atoms": "Si2–O3", "group": "OH", "length_ang": 1.617, "bond_order": 0.83, "charge": -0.96, "hydrogen_bonds_accepted": 0}, {"atoms": "Si2–F5", "group": "F", "length_ang": 1.632, "bond_order": 0.59, "charge": -0.6, "hydrogen_bonds_accepted": 0}, {"atoms": "Si2–H11", "group": "H", "length_ang": 1.466, "bond_order": 0.86, "charge": -0.21}]}], "barrier": {"at_25_C_kJ_per_mol": {"ωB97M-V": 61.2, "PBE0-D3(BJ)": 64.2, "r²SCAN-D4": 55.4, "LC-ωPBE-D3(BJ)": 87.0, "CCSD(T)": 70.9, "ωB97M-V in C-PCM": 58.0}, "range_over_the_methods_kJ_per_mol": 31.6, "that_range_as_percent_of_ωB97M-V's_barrier": 52, "by_ωB97M-V_it_runs": "from the separate reactants to saddle 2", "its_parts_by_ωB97M-V_kJ_per_mol": {"energy_in_a_vacuum": -75.7, "the_continuum": 66.3, "zero_point_energy": 10.9, "thermal_enthalpy": -6.1, "minus_T_times_entropy": 65.7}, "the_same_rise_by_the_structures'_B3LYP-D4_kJ_per_mol": 80.3}, "rates": [{"celsius": 25, "barrier_by_ωB97M-V_kJ_per_mol": 61.2, "log10_of_the_rate_per_second_with_1_mol_per_L_of_etchant": {"ωB97M-V": 2.1, "PBE0-D3(BJ)": 1.5, "r²SCAN-D4": 3.1, "LC-ωPBE-D3(BJ)": -2.4, "CCSD(T)": 0.4, "ωB97M-V in C-PCM": 2.6}, "log10_of_the_dilute_rate_constant_from_the_separate_reactants_by_ωB97M-V_L_per_mol_s": 2.1}, {"celsius": 80, "barrier_by_ωB97M-V_kJ_per_mol": 72.8, "log10_of_the_rate_per_second_with_1_mol_per_L_of_etchant": {"ωB97M-V": 2.1, "PBE0-D3(BJ)": 1.7, "r²SCAN-D4": 3.0, "LC-ωPBE-D3(BJ)": -1.7, "CCSD(T)": 0.7, "ωB97M-V in C-PCM": 2.5}}], "net_reaction": {"about": "That bond's reaction with the neutral reagent, between separate molecules in the continuum with no explicit water, each at 1 mol/L but for water, which is pure. Against eight measured equilibria, ωB97M-V's net reactions are 28 kJ/mol (109%) too favourable for the four in which HF replaces a borate's OH, and 6 (47%) off on average for the rest. Against the NBS tables (Wagman et al., J. Phys. Chem. Ref. Data 11, Suppl. 2, 1982), ωB97M-V in SMD hydrates a lone HF 14 kJ/mol (43%) too weakly, and a water 4 kJ/mol (16%) too strongly, which by itself makes the side with HF too high.", "smiles": "F + O[SiH](O)[SiH3] >> O[SiH](O)F + [SiH4]", "free_energy_at_25_C_kJ_per_mol": {"ωB97M-V": -168.2, "PBE0-D3(BJ)": -146.7, "r²SCAN-D4": -164.7, "LC-ωPBE-D3(BJ)": -153.0, "CCSD(T)": -164.0, "ωB97M-V in C-PCM": -169.7}, "energy_without_thermal_terms_by_ωB97M-V_kJ_per_mol": -161.4}, "other_saddles_or_held_points": {"about": "These are the structures' own B3LYP-D4 energies, with no thermal terms, above the reactants' complex. None is on the paths above.", "list": [{"between": ["the reactants' complex", "an adduct"], "is_a_saddle": true, "energy_kJ_per_mol": 59.6, "changing_bonds_ang": ["Si–F 2.62", "O–H 1.41", "F–H 1.01"]}, {"between": ["intermediate 2", "an adduct"], "is_a_saddle": true, "energy_kJ_per_mol": 86.9, "changing_bonds_ang": ["O–H 1.40", "Si–Si 3.07", "F–H 1.01"]}, {"between": ["the products' complex", "an adduct"], "is_a_saddle": true, "energy_kJ_per_mol": 88.8, "changing_bonds_ang": ["O–H 1.44", "Si–Si 3.10", "F–H 1.00"]}]}, "starts_in_the_search": 8244, "series": ["Si–SiH₃, with H or OH on the centre, in which what changes is the number of OH groups on the centre", "SiH(OH)₂–SiH₃ with each etchant"], "structures_ang": {"the separate cluster": ["O -0.580 -1.739 -0.447", "Si -0.658 -0.163 0.062", "O -0.784 -0.036 1.710", "Si 1.394 0.815 -0.506", "H -1.400 -2.255 -0.507", "H -1.851 0.473 -0.554", "H -1.647 -0.178 2.130", "H 1.439 2.221 -0.027", "H 2.509 0.057 0.121", "H 1.578 0.806 -1.981"], "the reactants' complex": ["O 1.495 -1.678 -0.986", "Si 0.096 -1.160 -1.683", "O 0.066 0.488 -1.832", "Si -1.771 -1.869 -0.431", "F 1.404 1.316 1.985", "F -0.829 1.837 2.065", "O 1.736 -1.289 1.651", "O 2.203 1.895 -0.567", "O -1.815 1.733 -0.426", "H 1.599 -1.544 -0.003", "H 0.131 -1.734 -3.050", "H 0.223 1.594 2.038", "H -3.050 -1.462 -1.073", "H -1.770 -3.353 -0.306", "H -1.731 -1.292 0.940", "H -1.486 1.811 0.501", "H 1.599 -0.323 1.821", "H 1.015 -1.733 2.124", "H 1.527 1.415 -1.086", "H 1.953 1.713 0.365", "H -1.962 2.644 -0.723", "H -0.635 0.991 -1.324"], "saddle 1": ["O -1.938 -2.780 -0.512", "Si -1.143 -1.300 -0.590", "O -0.057 -1.288 0.691", "Si -2.744 0.398 -0.426", "F 2.679 1.559 1.782", "F -0.065 0.970 -1.055", "O 2.297 0.221 -1.963", "O 2.712 -0.960 0.606", "O 0.567 2.277 0.941", "H -2.675 -2.870 0.111", "H -0.401 -1.445 -1.854", "H -0.275 -1.881 1.427", "H -2.955 1.080 -1.730", "H -4.071 -0.166 -0.027", "H -2.389 1.409 0.603", "H 1.742 1.871 1.422", "H 1.393 0.525 -1.692", "H 2.607 -0.245 -1.159", "H 2.812 -0.108 1.076", "H 1.744 -1.127 0.634", "H 0.287 1.724 0.114", "H -0.128 2.137 1.603"], "intermediate 1": ["O -1.519 -1.381 -0.278", "Si 0.161 -1.480 -0.004", "O 0.437 0.006 -1.018", "Si 1.026 -0.529 1.973", "F -0.078 -2.979 0.921", "F 0.002 -0.122 -3.371", "O 3.146 0.590 -1.157", "O -0.683 2.359 -0.099", "O -2.930 0.875 0.324", "H -1.998 -2.116 0.135", "H 0.990 -2.235 -0.980", "H 0.056 0.857 -0.687", "H 1.406 0.910 1.883", "H 0.043 -0.645 3.091", "H 2.248 -1.261 2.422", "H 0.181 -0.067 -2.351", "H 3.347 1.056 -0.331", "H 2.181 0.396 -1.101", "H -0.835 2.977 -0.830", "H -1.565 1.946 0.078", "H -3.167 0.810 1.261", "H -2.450 0.033 0.120"], "saddle 2": ["O 0.800 0.058 -1.931", "Si 0.391 -1.353 -1.160", "O 0.062 -1.230 0.439", "Si -2.543 -0.263 -1.765", "F 1.890 -2.014 -1.069", "F 0.432 1.497 3.174", "O 1.973 0.242 1.839", "O 2.581 1.616 -0.413", "O -1.647 0.386 1.719", "H -0.032 0.543 -2.118", "H -0.334 -2.386 -1.906", "H -0.673 -0.661 0.800", "H -3.106 -0.731 -3.106", "H -3.497 0.907 -1.542", "H -3.268 -1.279 -0.887", "H 1.132 0.977 2.601", "H 2.284 0.795 1.071", "H 1.384 -0.426 1.416", "H 2.001 1.122 -1.035", "H 3.481 1.478 -0.745", "H -2.287 -0.087 2.272", "H -1.023 0.808 2.347"], "intermediate 2": ["O 2.713 0.178 0.043", "Si 2.346 -1.393 0.183", "O 0.764 -1.722 0.370", "Si -1.288 -0.702 -1.876", "F -0.544 2.889 0.799", "F 2.848 -2.150 -1.167", "O -0.657 -0.780 2.538", "O -2.048 1.070 1.210", "O 1.126 1.926 -1.145", "H 2.101 0.829 -0.417", "H 3.115 -1.969 1.291", "H -0.128 -1.194 1.814", "H -0.762 0.487 -2.685", "H -2.515 0.022 -1.310", "H -2.001 -1.410 -3.016", "H 0.095 -1.463 -0.387", "H -1.200 -1.498 2.899", "H -1.566 0.362 1.729", "H -1.198 2.100 0.982", "H -2.261 0.656 0.349", "H 0.524 1.446 -1.743", "H 0.535 2.314 -0.462"], "saddle 3": ["O 0.025 -1.607 -1.151", "Si 0.763 -2.622 -0.139", "O 1.168 -1.961 1.298", "Si -2.619 -0.338 -0.193", "F 2.137 -3.097 -0.879", "F -0.279 2.898 -1.200", "O -0.412 2.284 1.143", "O 1.493 0.708 -1.577", "O 1.781 0.679 1.112", "H -0.990 -1.137 -0.798", "H 0.032 -3.866 0.148", "H 1.425 -1.002 1.313", "H -3.765 -1.233 0.234", "H -3.363 0.637 -1.084", "H -2.514 0.518 1.064", "H 0.388 1.710 1.272", "H -1.176 1.683 1.245", "H -0.361 2.661 -0.213", "H 0.862 1.451 -1.634", "H 0.933 -0.104 -1.544", "H 1.841 0.746 0.120", "H 2.631 0.992 1.460"], "the products' complex": ["O 1.627 -0.335 -0.086", "Si 1.207 -0.493 1.474", "O -0.342 -0.881 1.722", "Si 0.509 -3.389 -1.207", "F 1.499 0.934 2.209", "F -2.052 0.128 0.205", "O -0.071 3.362 -0.910", "O -0.254 0.668 -1.642", "O -1.802 2.577 1.061", "H 1.541 -2.862 -2.132", "H 2.092 -1.456 2.136", "H -1.069 -0.495 1.116", "H -0.659 -2.479 -1.179", "H 0.072 -4.727 -1.682", "H 1.078 -3.526 0.155", "H -0.653 3.159 -0.134", "H 0.803 3.539 -0.529", "H -1.011 0.441 -1.039", "H 0.956 0.045 -0.735", "H -0.141 1.638 -1.515", "H -1.397 2.520 1.939", "H -1.933 1.631 0.772"]}, "run_times": ["search by a learned potential (OrbMol-v2) plus a model of solvation, 2 runs (12 to 22 atoms): 333 to 1,007 s each on 16 vCPUs (AMD EPYC, Intel Xeon).", "convergence of saddles, with the descents to their ends, by B3LYP-D4 in C-PCM water, in PySCF, 7 runs (22 atoms): 247 to 1,011 s each on 8 vCPUs (AMD EPYC, Intel Xeon).", "relaxation of the lowest candidates by B3LYP-D4 in C-PCM water, in PySCF, 4 runs (22 atoms): 204 to 345 s each on 8 vCPUs (AMD EPYC, Intel Xeon).", "vibrations by B3LYP-D4 in C-PCM water, in PySCF, 7 runs (22 atoms): 363 to 482 s each on 16 vCPUs (AMD EPYC, Intel Xeon).", "search by a learned potential (OrbMol-v2) plus a model of solvation, 4 runs (2 to 10 atoms): 11 to 215 s each on 4 vCPUs (AMD EPYC).", "relaxation of the lowest candidates by B3LYP-D4 in C-PCM water, in PySCF, 5 runs (2 to 12 atoms): 12 to 112 s each on 4 vCPUs (AMD EPYC).", "vibrations by B3LYP-D4 in C-PCM water, in PySCF, 5 runs (2 to 12 atoms): 7 to 189 s each on 4 vCPUs (AMD EPYC).", "def2-TZVPD single points in PySCF, in four functionals in SMD water, and in ωB97M-V also in C-PCM and a vacuum, 12 runs (2 to 22 atoms): 11 to 554 s each on 4 vCPUs (AMD EPYC, Intel Xeon)."]}